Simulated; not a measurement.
{"formula": "Sc2Ru3Ga3", "space_group": "Pmmm", "property": "electric field gradients and quadrupole couplings", "method": {"name": "r²SCAN", "program": "dft", "known_error": "In our tests on 74 crystals, 83 quadrupole couplings of various elements lay typically 10% from the measured ones, and within 25% four times in five, though small ones can be far off."}, "notes": ["The gradients are for atoms at rest. Vzz is the tensor's principal value of largest size. A coupling is the size of eQVzz/h, for the isotope's tabulated quadrupole moment Q (Stone, IAEA, INDC(NDS)-0833, 2021). A site's number counts its element's sites in the structure's order."], "caution": "Some of these results are doubtful; see the notes after them.", "values": {"sites": {"Sc": {"Vzz_1e21_V_per_m2": 1.57, "asymmetry": 0.4, "isotope": "45Sc", "quadrupole_coupling_size_MHz": 8.36, "highest_NQR_line_MHz": 1.76}, "Ru1": {"Vzz_1e21_V_per_m2": -9.17, "asymmetry": 0.86, "isotope": "101Ru", "quadrupole_coupling_size_MHz": 102, "highest_NQR_line_MHz": 27.6}, "Ru2": {"Vzz_1e21_V_per_m2": 7.02, "asymmetry": 0.83, "isotope": "101Ru", "quadrupole_coupling_size_MHz": 78.0, "highest_NQR_line_MHz": 21.2}, "Ru3": {"Vzz_1e21_V_per_m2": 7.07, "asymmetry": 0.01, "isotope": "101Ru", "quadrupole_coupling_size_MHz": 78.6, "highest_NQR_line_MHz": 23.6}, "Ga1": {"Vzz_1e21_V_per_m2": -7.32, "asymmetry": 0.18, "Vzz_axis": "along a", "isotope": "69Ga", "quadrupole_coupling_size_MHz": 30.3, "highest_NQR_line_MHz": 15.2}, "Ga2": {"Vzz_1e21_V_per_m2": 5.67, "asymmetry": 0.89, "Vzz_axis": "along c", "isotope": "69Ga", "quadrupole_coupling_size_MHz": 23.4, "highest_NQR_line_MHz": 13.2}}}, "structure": {"cell": {"a": 4.267, "b": 4.309, "c": 6.66}, "sites": [["Sc", "2q", 0, 0, 0.2376], ["Ru", "1b", 0.5, 0, 0], ["Ru", "1e", 0, 0.5, 0], ["Ru", "1g", 0, 0.5, 0.5], ["Ga", "1d", 0.5, 0, 0.5], ["Ga", "2t", 0.5, 0.5, 0.227]], "relaxed_in": "r²SCAN", "starting_structure": "a calculated one from the Alexandria database"}, "ground_state": {"method": "r²SCAN", "program": "dft", "energy_above_hull_meV_per_atom": 100, "magnetic_order": "none"}, "notes_on_the_results": {"notes": ["By Löwdin's projections, Ga1's p orbital along the axis of Vzz holds 0.87 electrons, and the two across it 0.69 each on average; Ga2's p orbital along the axis of Vzz holds 0.66 electrons, and the two across it 0.83 each on average. These counts move charge from anions to cations, so they compare only between sites with like neighbours, and to about 0.03 electron. In our tests an imbalance of under 0.2 electron followed the gradient poorly.", "At Sc, Ru1, Ru2 and Ru3, a coarser mesh of k-points may change the gradient by up to a quarter, or by 0.04 × 10²¹ V/m² where it is small.", "Where the asymmetry is near 1, Vzz's sign and axis say little."]}, "run_times": {"this_property": ["r²SCAN single point with electric field gradients, 2 runs (8 atoms): 18 s (1,540 k-points) and 24 s (3,136 k-points) on 16 vCPUs.", "r²SCAN single point (8 atoms, 756 k-points): 35 s on 4 vCPUs (Intel Xeon).", "Together these used 14 vCPU-minutes."]}}